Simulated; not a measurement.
{"material": "amorphous Al₀.₇Ca₀.₃O₁.₃₅ on SiGe₃", "family": "amorphous insulators on silicon, germanium and other cubic channels", "design": {"channel": "SiGe3", "host": "Al", "guest": "Ca", "share": 0.3, "nitrogen": 0}, "what": "one periodic stack of amorphous Al₀.₇Ca₀.₃O₁.₃₅ and SiGe₃(001), with two interfaces", "formula": "Al42Ca18Ge64O97Si24", "method": "A stack is periodic, with two abrupt interfaces on SiGe₃(001), and has no native oxide, interlayer, hydrogen or fixed charge. The insulator has just enough extra anions to take the electrons of the faces' cut bonds. The channel is an unstrained, ordered cell of eight atoms, and not a random alloy. The insulator was melted and quenched between the faces by the learned potential PET-MAD, with every mass set to 25 u, under restraints that keep the channel whole, its back bonds free of anions, the anions apart and the film unpolarised. Then r²SCAN relaxed it for up to about eight steps at one k-point, with the channel's inner planes held, and lined up the two sides by the potentials at their atoms. The insulator's edges are medians over 6 cells of the glass alone, which PET-MAD quenched and r²SCAN relaxed. They are from PBE0 with 1/ε∞ of exact exchange, in one snapshot of PET-MAD's zero-point and 300 K vibrations. The channel's edges are HSE06's at r²SCAN's lattice, with the valence edge raised as spin–orbit coupling raises r²SCAN's. The code is our DFT code, but for the channel's lattice and spin–orbit shift and the glass's ε∞, which are VASP's.", "check_against_measurements": {"summary": "This method failed its check, against internal photoemission from one group on 12 channels and photoemission from seven groups on silicon. Between channels, a change in the insulator's conduction edge over the channel's valence edge was 0.68 eV off (root mean square), where 0.5 was allowed and predicting no change gives 0.70. A change of insulator was 0.69 eV off for electrons, against 0.64, and 0.87 for holes, against 0.92. Without silica, both were about twice as far off as predicting no change. Against internal photoemission, the conduction edges of insulators other than silica lay 0.5 eV too low on silicon, on average, and 0.5 eV too high on germanium. Barriers for holes were 0.7 eV too high on average, and Al₂O₃'s and HfO₂'s on silicon 0.9 to 2.3 eV too high. Nine of the alloy channels weren't compared, SiGe among them. The channel's gap, which the barrier for electrons subtracts, is unchecked, as are the density, the permittivity and the bonds.", "properties": {}}, "caveats": ["The potential feels no long-range field, and it sets where the ions near the interface end up, and so the interface's dipole. Melting eight pairs again in r²SCAN moved their mean barriers by up to 0.7 eV, and the standard errors leave that out.", "A stack has a gap if r²SCAN gives it over 0.3 eV at its one k-point. The others are averaged in, and the mean is unsound if they are the majority.", "By our own rule, a cell is partly crystallised if its cations' strongest Bragg peak is over half a perfect crystal's. Glassy ones have 0.15 to 0.4 of it, and some lie between.", "The hybrid's gaps of these glasses can miss those of real films by about 2 eV either way. Silica's is 9.9 eV against a measured 8.9 (Afanas'ev and Stesmans, 2000)."], "this_stack": {"electron_barrier_ev": 2.61, "hole_barrier_ev": 3.442, "r2scan_gap_at_one_k_point_ev": 1.131}, "mean_of_all_stacks": {"electron_barrier_ev": 2.536, "hole_barrier_ev": 3.516, "percent_with_a_gap": 80.0}, "partly_crystallised": false, "strongest_bragg_peak_of_the_cations": 0.155, "mean_atom_of_the_channel_faces": {"bonds_to_insulator_anions": 2.0, "bonds_to_insulator_cations": 0.0, "bonds_along_the_face": 0.0, "share_with_under_four_bonds": 0.0}, "largest_force_left_ev_angstrom": 0.043, "quench_ps": 13.8, "structure_from_learned_potential": {"lattice_angstrom": [[11.229, 0.0, 0.0], [0.0, 11.229, 0.0], [0.0, 0.0, 33.367]], "sites_fractional": [["Ge", 0.9664, 0.9831, 0.4232], ["Ge", 0.2732, 0.2772, 0.4207], ["Ge", 0.9934, 0.4745, 0.4175], ["Ge", 0.2484, 0.7563, 0.4234], ["Ge", 0.4661, 0.9674, 0.4266], ["Ge", 0.7561, 0.2843, 0.4201], ["Ge", 0.4866, 0.5026, 0.4199], ["Ge", 0.7749, 0.7575, 0.4171], ["Ge", 0.3727, 0.1193, 0.3818], ["Ge", 0.3604, 0.6247, 0.3778], ["Ge", 0.8572, 0.1238, 0.3804], ["Ge", 0.8854, 0.6231, 0.3757], ["Si", 0.1325, 0.3723, 0.3751], ["Si", 0.1221, 0.884, 0.3822], ["Si", 0.627, 0.3942, 0.3772], ["Si", 0.6213, 0.8735, 0.3827], ["Si", 0.2474, 0.0008, 0.3387], ["Si", 0.2471, 0.4985, 0.3352], ["Si", 0.7407, 0.9953, 0.3384], ["Si", 0.7532, 0.5044, 0.3356], ["Ge", 0.9975, 0.2444, 0.3382], ["Ge", 0.0094, 0.7558, 0.3371], ["Ge", 0.5034, 0.2509, 0.3394], ["Ge", 0.499, 0.7501, 0.3389], ["Ge", 0.1264, 0.1236, 0.2945], ["Ge", 0.3736, 0.3764, 0.2945], ["Ge", 0.1264, 0.6236, 0.2945], ["Ge", 0.3736, 0.8764, 0.2945], ["Ge", 0.6264, 0.1236, 0.2945], ["Ge", 0.8736, 0.3764, 0.2945], ["Ge", 0.6264, 0.6236, 0.2945], ["Ge", 0.8736, 0.8764, 0.2945], ["Ge", 0.0014, 0.9986, 0.2515], ["Ge", 0.2486, 0.2514, 0.2515], ["Ge", 0.0014, 0.4986, 0.2515], ["Ge", 0.2486, 0.7514, 0.2515], ["Ge", 0.5014, 0.9986, 0.2515], ["Ge", 0.7486, 0.2514, 0.2515], ["Ge", 0.5014, 0.4986, 0.2515], ["Ge", 0.7486, 0.7514, 0.2515], ["Ge", 0.3736, 0.1236, 0.2094], ["Ge", 0.3736, 0.6236, 0.2094], ["Ge", 0.8736, 0.1236, 0.2094], ["Ge", 0.8736, 0.6236, 0.2094], ["Si", 0.1264, 0.3764, 0.2094], ["Si", 0.1264, 0.8764, 0.2094], ["Si", 0.6264, 0.3764, 0.2094], ["Si", 0.6264, 0.8764, 0.2094], ["Si", 0.2486, 0.9986, 0.1683], ["Si", 0.2486, 0.4986, 0.1683], ["Si", 0.7486, 0.9986, 0.1683], ["Si", 0.7486, 0.4986, 0.1683], ["Ge", 0.0014, 0.2514, 0.1683], ["Ge", 0.0014, 0.7514, 0.1683], ["Ge", 0.5014, 0.2514, 0.1683], ["Ge", 0.5014, 0.7514, 0.1683], ["Ge", 0.1264, 0.1236, 0.1262], ["Ge", 0.3736, 0.3764, 0.1262], ["Ge", 0.1264, 0.6236, 0.1262], ["Ge", 0.3736, 0.8764, 0.1262], ["Ge", 0.6264, 0.1236, 0.1262], ["Ge", 0.8736, 0.3764, 0.1262], ["Ge", 0.6264, 0.6236, 0.1262], ["Ge", 0.8736, 0.8764, 0.1262], ["Ge", 0.9964, 0.008, 0.0841], ["Ge", 0.2453, 0.2566, 0.0818], ["Ge", 0.0053, 0.5027, 0.0829], ["Ge", 0.2526, 0.7469, 0.082], ["Ge", 0.5037, 0.0036, 0.0828], ["Ge", 0.7436, 0.2556, 0.081], ["Ge", 0.5023, 0.5036, 0.0814], ["Ge", 0.75, 0.7506, 0.0829], ["Ge", 0.3763, 0.1329, 0.0413], ["Ge", 0.387, 0.6304, 0.036], ["Ge", 0.8717, 0.1308, 0.0394], ["Ge", 0.8826, 0.6304, 0.0409], ["Si", 0.1339, 0.3938, 0.0382], ["Si", 0.1306, 0.8877, 0.0468], ["Si", 0.6304, 0.3918, 0.0372], ["Si", 0.6365, 0.8843, 0.042], ["Si", 0.278, 0.9765, 0.0065], ["Si", 0.269, 0.5061, 0.9932], ["Si", 0.7645, 0.9897, 0.9986], ["Si", 0.7888, 0.4866, 0.9995], ["Ge", 0.9925, 0.2735, 0.9998], ["Ge", 0.9895, 0.7942, 0.0028], ["Ge", 0.4704, 0.2915, 0.9992], ["Ge", 0.5065, 0.7831, 0.9956], ["O", 0.0668, 0.811, 0.5611], ["O", 0.8752, 0.5507, 0.6524], ["O", 0.5516, 0.977, 0.5543], ["O", 0.8984, 0.3515, 0.4335], ["Al", 0.5337, 0.744, 0.6509], ["Al", 0.6068, 0.7753, 0.8973], ["Ca", 0.0293, 0.0106, 0.9387], ["O", 0.8024, 0.3727, 0.7445], ["Al", 0.087, 0.1159, 0.7688], ["Ca", 0.0262, 0.2706, 0.4849], ["O", 0.666, 0.7169, 0.6277], ["Ca", 0.2481, 0.3327, 0.8239], ["O", 0.1154, 0.8925, 0.8416], ["O", 0.1524, 0.4723, 0.7703], ["O", 0.9445, 0.7922, 0.778], ["Al", 0.6237, 0.4472, 0.5635], ["O", 0.6155, 0.7946, 0.785], ["O", 0.6967, 0.4751, 0.6096], ["Al", 0.8428, 0.2538, 0.7771], ["O", 0.6831, 0.2792, 0.466], ["O", 0.8814, 0.9107, 0.9834], ["O", 0.2176, 0.2468, 0.4678], ["Ca", 0.2747, 0.4802, 0.5766], ["Al", 0.2483, 0.7927, 0.8505], ["Ca", 0.8083, 0.9915, 0.6762], ["Al", 0.8523, 0.5861, 0.9183], ["O", 0.6048, 0.7873, 0.5042], ["Al", 0.4234, 0.0203, 0.5211], ["O", 0.1976, 0.7244, 0.7992], ["O", 0.5481, 0.2784, 0.6684], ["Al", 0.9153, 0.8496, 0.5758], ["O", 0.0877, 0.5559, 0.5438], ["O", 0.1281, 0.958, 0.7637], ["O", 0.2276, 0.5836, 0.9546], ["O", 0.955, 0.5632, 0.8303], ["Ca", 0.6315, 0.4531, 0.772], ["O", 0.3996, 0.3731, 0.4349], ["O", 0.6258, 0.0648, 0.6334], ["O", 0.7771, 0.8279, 0.7126], ["O", 0.5693, 0.4388, 0.9014], ["Ca", 0.4936, 0.2591, 0.6006], ["O", 0.8751, 0.1935, 0.5227], ["Al", 0.7763, 0.6118, 0.6155], ["O", 0.2007, 0.071, 0.8932], ["Al", 0.5203, 0.9864, 0.6059], ["O", 0.1611, 0.0291, 0.5729], ["O", 0.5179, 0.5761, 0.4658], ["O", 0.5207, 0.0221, 0.7889], ["O", 0.287, 0.7076, 0.5736], ["O", 0.1247, 0.4005, 0.8759], ["O", 0.57, 0.7858, 0.9481], ["O", 0.3073, 0.5947, 0.7325], ["Al", 0.4675, 0.3361, 0.7102], ["O", 0.3895, 0.6518, 0.6531], ["O", 0.8893, 0.3189, 0.8237], ["Al", 0.6485, 0.6399, 0.4907], ["O", 0.3473, 0.3869, 0.9777], ["O", 0.5188, 0.2656, 0.7535], ["Ca", 0.391, 0.7099, 0.5086], ["Al", 0.1512, 0.7014, 0.9254], ["O", 0.2667, 0.9006, 0.6995], ["O", 0.5045, 0.2302, 0.9512], ["O", 0.9579, 0.0731, 0.8761], ["O", 0.8686, 0.8679, 0.4401], ["O", 0.1798, 0.1365, 0.7273], ["O", 0.6366, 0.2904, 0.5482], ["Al", 0.3326, 0.9746, 0.6577], ["Al", 0.5294, 0.8863, 0.8175], ["O", 0.7433, 0.6737, 0.8913], ["O", 0.9416, 0.948, 0.6151], ["Al", 0.5209, 0.2948, 0.8988], ["O", 0.3753, 0.3092, 0.8808], ["O", 0.1011, 0.4556, 0.6855], ["O", 0.3813, 0.0654, 0.6113], ["Al", 0.2728, 0.1402, 0.5798], ["Al", 0.2648, 0.716, 0.6261], ["O", 0.1929, 0.6464, 0.8733], ["O", 0.4209, 0.0714, 0.6899], ["O", 0.69, 0.0419, 0.9613], ["Al", 0.2588, 0.5874, 0.7849], ["O", 0.7195, 0.1734, 0.7958], ["Ca", 0.7472, 0.0707, 0.8516], ["Al", 0.7198, 0.2158, 0.5124], ["Al", 0.635, 0.554, 0.8766], ["Ca", 0.9646, 0.2786, 0.8888], ["O", 0.3267, 0.9016, 0.5284], ["O", 0.3736, 0.1593, 0.539], ["O", 0.6343, 0.8891, 0.8609], ["O", 0.8899, 0.6951, 0.5871], ["O", 0.3507, 0.5097, 0.8168], ["O", 0.4617, 0.8735, 0.6364], ["Al", 0.0678, 0.546, 0.8687], ["O", 0.7683, 0.5726, 0.9622], ["O", 0.3158, 0.3607, 0.7057], ["O", 0.5436, 0.7231, 0.7044], ["Al", 0.666, 0.9199, 0.5215], ["Al", 0.0942, 0.9766, 0.6183], ["Ca", 0.3699, 0.5281, 0.8829], ["O", 0.7476, 0.6175, 0.7547], ["O", 0.9451, 0.1556, 0.7583], ["Al", 0.4356, 0.6067, 0.7037], ["Ca", 0.7236, 0.4217, 0.6776], ["O", 0.4867, 0.0314, 0.4737], ["O", 0.2205, 0.8683, 0.6217], ["Al", 0.2208, 0.8641, 0.5641], ["O", 0.1398, 0.1518, 0.8167], ["O", 0.119, 0.6366, 0.627], ["Ca", 0.4134, 0.3428, 0.5044], ["O", 0.3812, 0.8545, 0.8312], ["Al", 0.0869, 0.835, 0.7926], ["O", 0.4461, 0.0063, 0.9218], ["Al", 0.6687, 0.7442, 0.7382], ["Ca", 0.3474, 0.005, 0.7523], ["Al", 0.2127, 0.4664, 0.7216], ["O", 0.6759, 0.5532, 0.5313], ["O", 0.3736, 0.8419, 0.4413], ["O", 0.7041, 0.5139, 0.8312], ["O", 0.3741, 0.8756, 0.9942], ["O", 0.071, 0.8012, 0.9576], ["Al", 0.5684, 0.0895, 0.9319], ["O", 0.756, 0.6505, 0.454], ["Ca", 0.2422, 0.251, 0.9256], ["Al", 0.9288, 0.8021, 0.7242], ["O", 0.7133, 0.0559, 0.4984], ["Al", 0.1349, 0.986, 0.7065], ["O", 0.2035, 0.6946, 0.4701], ["O", 0.2246, 0.0269, 0.9648], ["O", 0.2513, 0.8261, 0.9065], ["O", 0.8275, 0.9129, 0.5379], ["Al", 0.8701, 0.0422, 0.5076], ["O", 0.5217, 0.6613, 0.8755], ["O", 0.8483, 0.4468, 0.8941], ["O", 0.0612, 0.4803, 0.4652], ["Al", 0.0209, 0.581, 0.6678], ["O", 0.6652, 0.0928, 0.7162], ["O", 0.0414, 0.2199, 0.9524], ["O", 0.0052, 0.6205, 0.9126], ["O", 0.9915, 0.9264, 0.6991], ["Al", 0.0459, 0.6595, 0.578], ["O", 0.6193, 0.1731, 0.89], ["O", 0.1574, 0.0602, 0.6561], ["Al", 0.6044, 0.1335, 0.7639], ["Al", 0.845, 0.4545, 0.8419], ["O", 0.4668, 0.4325, 0.5699], ["O", 0.53, 0.4831, 0.7109], ["Al", 0.1007, 0.0469, 0.8536], ["Ca", 0.9434, 0.5322, 0.7573], ["O", 0.8765, 0.3782, 0.9863], ["Al", 0.1587, 0.5599, 0.4962], ["Ca", 0.1869, 0.2545, 0.669], ["O", 0.9856, 0.0487, 0.4715], ["O", 0.0042, 0.6712, 0.7098], ["Al", 0.5634, 0.1224, 0.6785], ["Al", 0.2992, 0.9709, 0.9188], ["O", 0.295, 0.5011, 0.5103], ["Ca", 0.7837, 0.7171, 0.8162], ["O", 0.2546, 0.2792, 0.6023]]}, "structure_after_r2scan": {"lattice_angstrom": [[11.229, 0.0, 0.0], [0.0, 11.229, 0.0], [0.0, 0.0, 33.367]], "sites_fractional": [["Ge", 0.9644, 0.976, 0.422], ["Ge", 0.2688, 0.2714, 0.4194], ["Ge", 0.9896, 0.4683, 0.4161], ["Ge", 0.2475, 0.7497, 0.4227], ["Ge", 0.4634, 0.9606, 0.4255], ["Ge", 0.7557, 0.2766, 0.418], ["Ge", 0.4827, 0.4931, 0.4187], ["Ge", 0.7717, 0.7512, 0.4171], ["Ge", 0.3708, 0.1146, 0.3814], ["Ge", 0.3587, 0.619, 0.3773], ["Ge", 0.8575, 0.1179, 0.3793], ["Ge", 0.882, 0.6194, 0.3755], ["Si", 0.1305, 0.3702, 0.3744], ["Si", 0.1213, 0.8789, 0.3823], ["Si", 0.6266, 0.3897, 0.3767], ["Si", 0.6196, 0.8686, 0.383], ["Si", 0.2457, 0.9979, 0.338], ["Si", 0.2452, 0.4959, 0.3342], ["Si", 0.7387, 0.9915, 0.3377], ["Si", 0.7512, 0.5019, 0.3349], ["Ge", 0.996, 0.2425, 0.3373], ["Ge", 0.0073, 0.7528, 0.3368], ["Ge", 0.5015, 0.2486, 0.3389], ["Ge", 0.4971, 0.7476, 0.3384], ["Ge", 0.1264, 0.1236, 0.2945], ["Ge", 0.3736, 0.3764, 0.2945], ["Ge", 0.1264, 0.6236, 0.2945], ["Ge", 0.3736, 0.8764, 0.2945], ["Ge", 0.6264, 0.1236, 0.2945], ["Ge", 0.8736, 0.3764, 0.2945], ["Ge", 0.6264, 0.6236, 0.2945], ["Ge", 0.8736, 0.8764, 0.2945], ["Ge", 0.0014, 0.9986, 0.2515], ["Ge", 0.2486, 0.2514, 0.2515], ["Ge", 0.0014, 0.4986, 0.2515], ["Ge", 0.2486, 0.7514, 0.2515], ["Ge", 0.5014, 0.9986, 0.2515], ["Ge", 0.7486, 0.2514, 0.2515], ["Ge", 0.5014, 0.4986, 0.2515], ["Ge", 0.7486, 0.7514, 0.2515], ["Ge", 0.3736, 0.1236, 0.2094], ["Ge", 0.3736, 0.6236, 0.2094], ["Ge", 0.8736, 0.1236, 0.2094], ["Ge", 0.8736, 0.6236, 0.2094], ["Si", 0.1264, 0.3764, 0.2094], ["Si", 0.1264, 0.8764, 0.2094], ["Si", 0.6264, 0.3764, 0.2094], ["Si", 0.6264, 0.8764, 0.2094], ["Si", 0.2486, 0.9986, 0.1683], ["Si", 0.2486, 0.4986, 0.1683], ["Si", 0.7486, 0.9986, 0.1683], ["Si", 0.7486, 0.4986, 0.1683], ["Ge", 0.0014, 0.2514, 0.1683], ["Ge", 0.0014, 0.7514, 0.1683], ["Ge", 0.5014, 0.2514, 0.1683], ["Ge", 0.5014, 0.7514, 0.1683], ["Ge", 0.1264, 0.1236, 0.1262], ["Ge", 0.3736, 0.3764, 0.1262], ["Ge", 0.1264, 0.6236, 0.1262], ["Ge", 0.3736, 0.8764, 0.1262], ["Ge", 0.6264, 0.1236, 0.1262], ["Ge", 0.8736, 0.3764, 0.1262], ["Ge", 0.6264, 0.6236, 0.1262], ["Ge", 0.8736, 0.8764, 0.1262], ["Ge", 0.9955, 0.0067, 0.0843], ["Ge", 0.2449, 0.2557, 0.0822], ["Ge", 0.0046, 0.5018, 0.083], ["Ge", 0.252, 0.7459, 0.0823], ["Ge", 0.5027, 0.0028, 0.083], ["Ge", 0.7429, 0.254, 0.0813], ["Ge", 0.5009, 0.5028, 0.0816], ["Ge", 0.7494, 0.7498, 0.0834], ["Ge", 0.3722, 0.1288, 0.0412], ["Ge", 0.3815, 0.6258, 0.0357], ["Ge", 0.8679, 0.1261, 0.0392], ["Ge", 0.8782, 0.6269, 0.0411], ["Si", 0.13, 0.388, 0.038], ["Si", 0.1266, 0.8837, 0.0466], ["Si", 0.6271, 0.3877, 0.0373], ["Si", 0.6317, 0.8792, 0.0422], ["Si", 0.2735, 0.972, 0.0062], ["Si", 0.264, 0.4979, 0.9936], ["Si", 0.7592, 0.9833, 0.9989], ["Si", 0.7852, 0.4818, 0.9999], ["Ge", 0.9883, 0.2678, 0.9998], ["Ge", 0.9852, 0.7885, 0.0029], ["Ge", 0.4674, 0.2848, 0.9993], ["Ge", 0.5011, 0.778, 0.996], ["O", 0.0595, 0.7892, 0.5594], ["O", 0.8656, 0.5283, 0.6499], ["O", 0.5458, 0.9624, 0.5532], ["O", 0.8973, 0.3435, 0.4319], ["Al", 0.5237, 0.7221, 0.6493], ["Al", 0.5945, 0.7619, 0.8968], ["Ca", 0.0207, 0.0004, 0.9381], ["O", 0.7919, 0.3548, 0.743], ["Al", 0.0782, 0.0987, 0.7677], ["Ca", 0.0205, 0.263, 0.4844], ["O", 0.6549, 0.6924, 0.6257], ["Ca", 0.2351, 0.3161, 0.8244], ["O", 0.1051, 0.8762, 0.8405], ["O", 0.1411, 0.4547, 0.7692], ["O", 0.9358, 0.7739, 0.7763], ["Al", 0.6142, 0.4277, 0.561], ["O", 0.6038, 0.7776, 0.7836], ["O", 0.6881, 0.4521, 0.6071], ["Al", 0.8325, 0.2373, 0.7762], ["O", 0.6825, 0.2669, 0.4636], ["O", 0.8745, 0.9022, 0.9835], ["O", 0.2134, 0.2408, 0.4667], ["Ca", 0.2674, 0.4611, 0.5749], ["Al", 0.2384, 0.7772, 0.8497], ["Ca", 0.7974, 0.9711, 0.6749], ["Al", 0.8414, 0.5738, 0.9173], ["O", 0.6002, 0.7743, 0.5041], ["Al", 0.4166, 0.0025, 0.5203], ["O", 0.187, 0.7063, 0.7986], ["O", 0.5373, 0.2573, 0.6668], ["Al", 0.9084, 0.8293, 0.5737], ["O", 0.0831, 0.5362, 0.5421], ["O", 0.1188, 0.9407, 0.7627], ["O", 0.2189, 0.5726, 0.9549], ["O", 0.9424, 0.5501, 0.8297], ["Ca", 0.6221, 0.4338, 0.7707], ["O", 0.3983, 0.3629, 0.4338], ["O", 0.6174, 0.0422, 0.6327], ["O", 0.7667, 0.8084, 0.7114], ["O", 0.5572, 0.4247, 0.8995], ["Ca", 0.4853, 0.2389, 0.5985], ["O", 0.8692, 0.1802, 0.5211], ["Al", 0.7668, 0.5895, 0.613], ["O", 0.1887, 0.0555, 0.8927], ["Al", 0.5114, 0.9656, 0.6048], ["O", 0.1526, 0.0077, 0.5718], ["O", 0.5153, 0.5696, 0.4636], ["O", 0.5106, 0.0055, 0.7877], ["O", 0.2792, 0.6877, 0.5726], ["O", 0.1117, 0.3887, 0.8745], ["O", 0.562, 0.7776, 0.948], ["O", 0.298, 0.5745, 0.7319], ["Al", 0.4573, 0.3164, 0.7085], ["O", 0.3789, 0.6303, 0.6518], ["O", 0.8758, 0.3051, 0.8229], ["Al", 0.6451, 0.6286, 0.4897], ["O", 0.3448, 0.3805, 0.9783], ["O", 0.5083, 0.2467, 0.752], ["Ca", 0.3884, 0.6909, 0.5087], ["Al", 0.1414, 0.6888, 0.9248], ["O", 0.2562, 0.8811, 0.6985], ["O", 0.4975, 0.2205, 0.9512], ["O", 0.9479, 0.059, 0.8757], ["O", 0.8658, 0.8624, 0.4391], ["O", 0.169, 0.1184, 0.7256], ["O", 0.6278, 0.272, 0.5454], ["Al", 0.3224, 0.9541, 0.6565], ["Al", 0.5183, 0.87, 0.8162], ["O", 0.7303, 0.6595, 0.8903], ["O", 0.9338, 0.9256, 0.6137], ["Al", 0.5094, 0.2808, 0.8982], ["O", 0.3624, 0.2936, 0.8814], ["O", 0.09, 0.4357, 0.6846], ["O", 0.3723, 0.0446, 0.6101], ["Al", 0.2635, 0.1197, 0.5787], ["Al", 0.2546, 0.6949, 0.6248], ["O", 0.1825, 0.6328, 0.8731], ["O", 0.4128, 0.0485, 0.6887], ["O", 0.6832, 0.0334, 0.9614], ["Al", 0.2476, 0.5692, 0.7841], ["O", 0.7088, 0.1571, 0.7947], ["Ca", 0.7345, 0.0563, 0.8507], ["Al", 0.7143, 0.2004, 0.5099], ["Al", 0.6219, 0.5413, 0.8753], ["Ca", 0.9552, 0.2656, 0.888], ["O", 0.3218, 0.8826, 0.528], ["O", 0.3641, 0.1404, 0.5382], ["O", 0.6218, 0.8741, 0.8599], ["O", 0.8806, 0.6743, 0.5847], ["O", 0.3375, 0.4921, 0.8167], ["O", 0.4522, 0.852, 0.6349], ["Al", 0.0558, 0.5343, 0.8679], ["O", 0.761, 0.564, 0.9619], ["O", 0.3056, 0.3422, 0.7038], ["O", 0.5337, 0.7023, 0.7029], ["Al", 0.6615, 0.9072, 0.5205], ["Al", 0.0855, 0.9557, 0.6174], ["Ca", 0.3575, 0.5113, 0.8825], ["O", 0.7367, 0.5995, 0.7538], ["O", 0.9362, 0.1397, 0.7583], ["Al", 0.4253, 0.5861, 0.7024], ["Ca", 0.7118, 0.4039, 0.6758], ["O", 0.4795, 0.0226, 0.4731], ["O", 0.2114, 0.8473, 0.6207], ["Al", 0.2134, 0.8441, 0.5628], ["O", 0.1309, 0.1345, 0.8157], ["O", 0.109, 0.6154, 0.6255], ["Ca", 0.4009, 0.3226, 0.5028], ["O", 0.3703, 0.8389, 0.8301], ["Al", 0.0776, 0.8176, 0.7914], ["O", 0.435, 0.9984, 0.9221], ["Al", 0.6577, 0.7257, 0.7369], ["Ca", 0.3379, 0.9867, 0.7506], ["Al", 0.2022, 0.4466, 0.7206], ["O", 0.6646, 0.5368, 0.5296], ["O", 0.3741, 0.8331, 0.4395], ["O", 0.6919, 0.4997, 0.8303], ["O", 0.3687, 0.8705, 0.9941], ["O", 0.0626, 0.7907, 0.9569], ["Al", 0.5599, 0.0783, 0.9322], ["O", 0.7563, 0.6446, 0.4544], ["Ca", 0.2361, 0.2303, 0.9274], ["Al", 0.9187, 0.783, 0.7226], ["O", 0.7093, 0.041, 0.4963], ["Al", 0.1248, 0.9673, 0.7054], ["O", 0.2036, 0.6839, 0.469], ["O", 0.2181, 0.0193, 0.9643], ["O", 0.2424, 0.8126, 0.906], ["O", 0.8229, 0.8988, 0.5364], ["Al", 0.8664, 0.0288, 0.506], ["O", 0.5077, 0.6477, 0.8759], ["O", 0.8388, 0.4338, 0.8935], ["O", 0.0568, 0.4735, 0.4636], ["Al", 0.01, 0.5601, 0.6662], ["O", 0.6562, 0.0737, 0.7151], ["O", 0.0336, 0.2104, 0.9523], ["O", 0.9945, 0.6093, 0.912], ["O", 0.9816, 0.9075, 0.6978], ["Al", 0.0371, 0.6381, 0.5763], ["O", 0.6079, 0.1593, 0.8895], ["O", 0.1503, 0.0402, 0.6547], ["Al", 0.5947, 0.1158, 0.7625], ["Al", 0.8329, 0.4408, 0.8413], ["O", 0.4577, 0.4117, 0.5679], ["O", 0.5205, 0.4631, 0.7093], ["Al", 0.0897, 0.0308, 0.8527], ["Ca", 0.9319, 0.5132, 0.7559], ["O", 0.8742, 0.3746, 0.9867], ["Al", 0.1559, 0.5491, 0.4948], ["Ca", 0.1763, 0.236, 0.6671], ["O", 0.9832, 0.041, 0.4703], ["O", 0.991, 0.651, 0.7079], ["Al", 0.5542, 0.1016, 0.6773], ["Al", 0.2897, 0.9575, 0.9181], ["O", 0.2921, 0.4891, 0.5086], ["Ca", 0.773, 0.7008, 0.8144], ["O", 0.2444, 0.2594, 0.6006]]}, "definitions": "The barrier for holes is the channel's valence edge less the insulator's, and that for electrons is the insulator's conduction edge less the channel's. By our own rule, the glass's valence edge passes over one filled level for every 20 anions, which in oxides usually puts it 0.2 to 0.7 eV under the highest, and with nitrogen can put it further. Its conduction edge passes over up to as many empty levels that are spread over fewer than ten atoms.", "run_times": ["r²SCAN and HSE06 on the channel's crystal in our DFT code (8 atoms): 227 s on 16 vCPUs (AMD EPYC).", "melt, quench and vibrations of the glass with PET-MAD, 6 runs (120 atoms): 1,281 to 2,503 s each on 4 vCPUs (AMD EPYC, Intel Xeon).", "r²SCAN relaxation of the glass in our DFT code, 6 runs (120 atoms): 113 to 518 s each on 16 vCPUs (AMD EPYC, Intel Xeon).", "levels of the glass in our DFT code, once with HSE06 and twice with dielectric-dependent PBE0, 6 runs (120 atoms): 210 to 281 s each on 16 vCPUs (AMD EPYC).", "melt and quench of the insulator on the channel with PET-MAD, 10 runs (245 atoms): 531 to 1,505 s each on 16 vCPUs (AMD EPYC, Intel Xeon).", "r²SCAN relaxation of the stack in our DFT code, 10 runs (245 atoms): 160 to 1,078 s each on 16 vCPUs (AMD EPYC, Intel Xeon)."]}